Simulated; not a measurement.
{"formula": "Ag2SnTeS2", "space_group": "Imm2", "property": "spin–orbit splittings at the band edges", "method": {"name": "r²SCAN with spin–orbit coupling", "program": "dft", "known_error": "In our tests on 11 semiconductors with no atom heavier than tellurium, r²SCAN's split-off energies were typically 5% under the measured ones (in Carrier and Wei, arXiv:cond-mat/0403409), while its gaps are usually too narrow, and its spin splittings have had only one test against measurement (Sakano et al., arXiv:1205.3005)."}, "notes": ["The bands, and so the gap, were made self-consistent with spin–orbit coupling, with no atom moved.", "Coordinates of k are in the reciprocal axes of the conventional cell.", "The remaining notes are on the crystal's structure and ground state.", "The ground state's two gaps alone don't show whether spin–orbit coupling has inverted the bands.", "r²SCAN+rVV10 puts Cu's and Ag's filled d levels too high, so such a compound's gap is typically 0.6 to 1.1 eV too narrow, and can close."], "caution": "Some of these results are doubtful; see the notes after them.", "values": {"r²SCAN_gap_without_the_coupling_eV": 0.37, "r²SCAN_gap_with_the_coupling_eV": 0.37, "valence_top_at": "near k = (0.01, 0, 0)", "conduction_bottom_at": "near k = (0.01, 0, 0)", "valence_spin_splitting_meV": 20, "valence_spin_splitting_coefficient_α_eV_Å": 1.1, "conduction_spin_splitting_meV": 40, "conduction_spin_splitting_coefficient_α_eV_Å": 1.6}, "structure": {"cell": {"a": 4.295, "b": 12.354, "c": 6.049}, "sites": [["Ag", "4d", 0, 0.3155, 0], ["Sn", "2a", 0, 0, 0.0823], ["Te", "2b", 0, 0.5, 0.2836], ["S", "4d", 0, 0.166, 0.2857]], "relaxed_in": "r²SCAN+rVV10", "starting_structure": "a calculated one, made by putting other elements into a structure from the Materials Project or the Crystallography Open Database and relaxing it with the learned potential PET-OMat"}, "ground_state": {"method": "r²SCAN+rVV10", "program": "dft", "energy_above_hull_meV_per_atom": 67, "magnetic_order": "none"}, "notes_on_the_results": {"notes": ["r²SCAN's gap with the coupling, 0.37 eV, is well under HSE06's with spin–orbit coupling, 0.93, which can make the spin splittings many times too large.", "Without the coupling, neither edge is a threefold level that lies clear of the other bands, so no split-off energy is given.", "Spins at the valence edge: the band's two branches lie 20 meV apart. The edge lies 0.010 Å⁻¹ from Γ, where time reversal makes them meet, and 5.9 meV higher than the band there. Near Γ they part by 2αk, with a linear coefficient α of 1.10 eV Å along [1 0 0] and next to nothing across it. The spins keep mostly to one axis, along [0 1 0]. Their component along it makes up 99% of their squared length, with each direction of k weighted by its splitting squared.", "Spins at the conduction edge: the band's two branches lie 40 meV apart. The edge lies 0.013 Å⁻¹ from Γ, where time reversal makes them meet, and 11 meV lower than the band there. Near Γ they part by 2αk, with a linear coefficient α of 1.57 eV Å along [1 0 0], 0.57 along [0 1 0], and next to nothing at right angles to both. The spins mix Rashba's pattern with Dresselhaus's. Their component along any one axis makes up at most 89% of their squared length, with each direction of k weighted by its splitting squared."]}, "run_times": {"this_property": ["r²SCAN single point, 2 runs (6 atoms): 3 s (72 k-points) and 11 s (243 k-points) on 4 vCPUs (AMD EPYC).", "r²SCAN single point with band energies, 4 runs (6 atoms, 135 k-points): from 6 s (bands at 5 k-points) to 23 s (bands at 150 k-points) on 4 vCPUs (AMD EPYC), summing to 44 s.", "r²SCAN+SOC single point with band energies (6 atoms, 120 k-points, with a search for the band edges): 81 s on 16 vCPUs (AMD EPYC).", "Together these used 25 vCPU-minutes."]}}